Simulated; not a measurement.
{"formula": "SrGeO3", "space_group": "C2/c", "property": "lattice thermal conductivity", "of": {"temperature_K": 300}, "method": {"name": "the phonons' Boltzmann equation with three-phonon, four-phonon and isotope scattering, and wave-like tunnelling between branches, on forces from r²SCAN", "program": "The DFT code, phono3py 4.13 and FourPhonon 1.3, with our own scripts for the force constants", "known_error": "In our test of r²SCAN near 300 K on 44 crystals that are bonded in three dimensions, it lay typically 13% above single crystals' measured values and 50% above polycrystals', and one in ten was off by a factor of 2."}, "notes": ["The conductivity is a mean over directions, for the perfect lattice as it is at 0 K, whether or not that survives to this temperature.", "The force constants were fitted to the forces in 70 randomly displaced supercells, with Born charges found by perturbation theory with r²SCAN.", "The strongest bonds set the cubic forces' share, which says little of a loosely held atom.", "The carriers' medians are weighted by the heat that each mode carries, and that of the free path needn't be the product of the other two. These medians follow whichever modes still carry the heat, so more scattering can raise them.", "Branches are counted from the lowest at each wavevector.", "The phonons' mesh has 210 wavevectors, and a listed mode's share of the heat is that of all its equivalent wavevectors together. The modes nearest Γ also stand for the longer waves that the mesh misses, so their shares, and those of the lowest frequencies, depend on the mesh.", "Tunnelling between branches is in the conductivity, and is left out of the shares of the heat and of the medians. Tunnelling isn't calculated again for any figure in grains, with one isotope or without four-phonon scattering.", "The grains' walls are taken to scatter every phonon.", "Wavevectors q are in the reciprocal axes of the conventional cell.", "The remaining notes are on the crystal's structure and ground state.", "The gap in r²SCAN is typically 20 to 30% too narrow, by our tests."], "structure": {"cell": {"a": 12.563, "b": 7.273, "c": 11.265, "beta": 111.34}, "sites": [["Sr", "4c", 0.25, 0.25, 0], ["Sr", "8f", 0.0858, 0.2437, 0.4993], ["Ge", "4e", 0, 0.8433, 0.25], ["Ge", "8f", 0.1295, 0.4525, 0.2464], ["O", "4e", 0, 0.3505, 0.25], ["O", "8f", 0.0506, 0.0612, 0.899], ["O", "8f", 0.1161, 0.3011, 0.7486], ["O", "8f", 0.1252, 0.4067, 0.0951], ["O", "8f", 0.2277, 0.4038, 0.3944]], "relaxed_in": "r²SCAN", "starting_structure": "a measured one from the Crystallography Open Database"}, "values": {"conductivity_W_per_m_K": 2.2, "conductivity_by_axis_W_per_m_K": {"a": 2.0, "b": 1.9, "c": 2.6}, "principal_conductivities_W_per_m_K": [1.9, 1.9, 2.8], "isotopically_pure_conductivity_W_per_m_K": 2.2, "conductivity_in_100_nm_grains_W_per_m_K": 1.7, "lattice_thermal_diffusivity_mm2_per_s": 1.1, "isochoric_heat_capacity_MJ_per_m3_K": 2.01, "heat_carriers": {"median_free_path_nm": 27, "median_speed_km_per_s": 2.8, "median_lifetime_ps": 7.6, "percent_of_heat_capacity_that_carries_half_the_heat": 0.46}, "frequency_below_which_heat_is_carried_cm-1": {"50%": 45, "90%": 121}, "percent_of_heat_by_frequency_cm-1": {"0 to 50": 57, "50 to 100": 30, "100 to 150": 5, "150 to 200": 2, "200 to 250": 0, "250 to 300": 1, "over 300": 4}, "percent_of_heat_by_branch": {"1": 29, "2": 28, "3": 22, "4": 2, "5": 5, "6": 1, "7 to 90": 14}, "modes_that_carry_the_most_heat": [{"branch": 3, "at": "q = (0, 0, 1/5)", "equivalent_wavevectors": 2, "frequency_cm-1": 36, "speed_km_per_s": 5.7, "lifetime_ps": 17, "percent_of_heat": 3.6}, {"branch": 1, "at": "q = (0, 1/7, 0)", "equivalent_wavevectors": 2, "frequency_cm-1": 18, "speed_km_per_s": 2.7, "lifetime_ps": 69, "percent_of_heat": 3.5}, {"branch": 3, "at": "q = (0, 1/7, 0)", "equivalent_wavevectors": 2, "frequency_cm-1": 31, "speed_km_per_s": 4.6, "lifetime_ps": 20, "percent_of_heat": 3.0}, {"branch": 2, "at": "q = (1/3, 0, −1/5)", "equivalent_wavevectors": 2, "frequency_cm-1": 28, "speed_km_per_s": 3.6, "lifetime_ps": 21, "percent_of_heat": 2.8}, {"branch": 2, "at": "q = (1/3, 0, 0)", "equivalent_wavevectors": 2, "frequency_cm-1": 28, "speed_km_per_s": 3.4, "lifetime_ps": 23, "percent_of_heat": 2.6}, {"branch": 2, "at": "q = (0, 1/7, 0)", "equivalent_wavevectors": 2, "frequency_cm-1": 23, "speed_km_per_s": 3.5, "lifetime_ps": 31, "percent_of_heat": 2.6}, {"branch": 1, "at": "q = (0, 0, 1/5)", "equivalent_wavevectors": 2, "frequency_cm-1": 22, "speed_km_per_s": 3.4, "lifetime_ps": 32, "percent_of_heat": 2.5}, {"branch": 2, "at": "q = (0, 0, 1/5)", "equivalent_wavevectors": 2, "frequency_cm-1": 22, "speed_km_per_s": 3.5, "lifetime_ps": 30, "percent_of_heat": 2.5}], "heat_capacity_weighted_anharmonic_linewidth_percent_of_frequency": 3.9, "cubic_forces_at_classical_thermal_displacements_percent_of_harmonic": 16, "four_phonon_percent_of_heat_carrying_phonons_scattering": 8, "tunnelling_percent_of_conductivity": 18}, "ground_state": {"method": "r²SCAN", "program": "dft", "energy_above_hull_meV_per_atom": 0, "magnetic_order": "none"}, "notes_on_the_results": {"notes": ["The direction of the lowest principal value lies along b.", "The conductivity would be 8% higher without four-phonon scattering, and unchanged in the relaxation-time approximation.", "Our own correction for the longest sound waves, which phono3py's mesh samples poorly, gives 16% of the conductivity.", "A separate calculation of its harmonic spectrum, by frozen waves, found no imaginary mode at its own wavevectors."]}, "run_times": {"this_property": ["Drawing of randomly displaced supercells: 3 s on 4 vCPUs (Intel Xeon).", "r²SCAN single point, 74 runs: from 7 s (90 atoms, 2 k-points) to 48 s (150 atoms, 4 k-points) on 16 vCPUs (AMD EPYC), summing to 24 min.", "r²SCAN DFPT permittivity and Born charges with their ground state (30 atoms, 24 k-points, further k-points of its own for the field's response): 25 s on 16 vCPUs (AMD EPYC).", "phono3py and FourPhonon, phonon Boltzmann transport with three-phonon scattering and randomly sampled four-phonon processes, after a fit of force constants to given forces (30 atoms, 210 three-phonon q-points): 11 min on 16 vCPUs (AMD EPYC).", "Together these used 9.6 vCPU-hours."]}}